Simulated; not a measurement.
{"formula": "Zn2SnSiP4", "space_group": "I-4", "property": "point defect", "of": {"defect": "O on P's site"}, "method": {"name": "r²SCAN supercell at one k-point, searched from several starting structures in PBEsol, corrected for its size, and set against HSE06's band edges", "program": "VASP 6.6.1, with our DFT code for the band edges and the permittivity, and pydefect 0.10.1 for the correction", "known_error": "Twenty donors' levels were 0.15 eV from measured ones on average, but the seven deeper than 0.1 eV were 0.4 off and the worst 1.4; formation energies were 0.5 eV off for Schottky and Frenkel pairs, nearly all in halides, and a like calculation of neutral oxygen vacancies was 0.8 eV off."}, "notes": ["Charges from +1 to −1 were calculated, in a supercell of 48 atoms whose images lie 10.3 Å apart. There, at one mean-value k-point, away from Γ, VASP relaxed ten defect structures with PBEsol, and then, with r²SCAN, the best at each charge that the defect held. A relaxation stops, often at its first step in the second functional, once it is predicted to gain under 4 meV more in the first or 8 meV in the second, and that gain is counted. One that runs out of steps may have up to 50 meV left. The size correction (after Kumagai and Oba) uses a static permittivity of 12.1.", "O₂ is taken as no richer than at 1000 K and 1 bar, and all else is at 0 K.", "Only the nearest neighbours are listed, so longer bonds may be left out.", "The remaining notes are on the crystal's structure and ground state.", "The gap in r²SCAN is typically 20 to 30% too narrow, by our tests."], "structure": {"cell": {"a": 5.512, "c": 10.9}, "sites": [["Zn", "2a", 0, 0, 0], ["Zn", "2c", 0, 0.5, 0.25], ["Sn", "2b", 0, 0, 0.5], ["Si", "2d", 0, 0.5, 0.75], ["P", "8g", 0.2284, 0.2482, 0.8667]], "relaxed_in": "r²SCAN", "starting_structure": "a calculated one from the Open Quantum Materials Database"}, "values": {"host_band_gap_eV": 1.95, "stable_charges": [1, -1], "further_charges_may_be_stable": true, "transition_levels": [{"charges": "+1/-1", "above_valence_band_eV": 1.1, "below_conduction_band_eV": 0.85}], "formation_energy_with_fermi_level_at_valence_band_top_eV": {"+1": 1.33, "0": 2.43, "-1": 3.52}, "formation_energy_with_fermi_level_in_mid_gap_eV": 2.31, "growth_for_these_energies": {"favours_the_defect": "most", "chemical_potentials_from_elements_at_0_K_eV": {"O": -4.27, "P": -0.48}, "in_equilibrium_with": ["the phases into which the crystal would decompose, in its place", "elemental Sn", "solid ZnSiP₂ from the Materials Project", "solid ZnSnP₂ from the Materials Project", "solid SiO₂ from the Materials Project", "solid Zn₃P₂ from the Materials Project"]}, "capture_of_a_carrier": {"charge_before": -1, "captures": "hole", "zero_phonon_line_eV": 1.09, "relaxation_energy_eV": 0.45, "mean_phonon_energy_meV": 23, "huang_rhys_factor": 19.8, "classical_barrier_to_nonradiative_capture_eV": 0.22, "emission_peak_if_radiative_eV": 0.64, "emission_width_at_300_K_eV": 0.37}}, "ground_state": {"method": "r²SCAN", "program": "our DFT code", "energy_above_hull_meV_per_atom": 9, "magnetic_order": "none"}, "notes_on_the_results": {"notes": ["Aligned by the mean electrostatic potential, HSE06's valence-band top lies 0.30 eV below r²SCAN's, and its conduction-band bottom 0.17 eV above r²SCAN's, whose gap is 1.48 eV with the supercell's settings. These values leave out spin–orbit coupling, which narrows the ground state's gap by 0.02 eV. Unless it is said below, a deep level stays put while those edges move, so its depth changes by that edge's shift.", "The level (+1/−1) takes more than one electron at once, but there the charge 0 lies 0.01 eV higher, so near that a negative U isn't shown.", "At a charge of +1, it has 1 Si at 1.67 Å and 1 Sn at 2.11 Å, where P had 1 Si at 2.26 Å, 2 Zn at 2.36 to 2.39 Å and 1 Sn at 2.51 Å (of which 2 Zn are now 3.12 to 3.34 Å away), and lies 0.7 Å off the site. At a charge of −1, it has 1 Si at 1.65 Å and 2 Zn at 2.14 to 2.31 Å, where P had 1 Si at 2.26 Å, 2 Zn at 2.36 to 2.39 Å and 1 Sn at 2.51 Å (of which 1 Sn is now 2.90 Å away), and lies 0.7 Å off the site.", "These energies put the crystal 9 meV per atom above its competing phases of other formulas, which is within the functional's error, so it is taken as level with them, which narrows the chemical potentials' range or fixes them.", "At a charge of −1 the defect can capture a hole from the valence-band top, which frees 1.09 eV. The atoms then move, by 7.2 amu^½ Å in mass-weighted distance, and give 0.45 eV to phonons, so the emission peaks at 0.64 eV. Of that relaxation, 0.03 eV is the correction for the cell's size, mostly for the ions' polarisation beyond it. The motion and its forces are only those within the cell. By the forces that set off that motion, the phonons' mean energy is 23 meV, and so the Huang–Rhys factor is 20. That makes the band 0.24 eV wide at half its height in the cold, and 0.37 eV at 300 K. The two states' parabolas cross 0.22 eV up, which is the classical barrier to capture without light. Any error in HSE06's gap passes into these energies. This capture is at the level (0/−1), 1.09 eV above the valence-band top and 0.86 eV below the conduction-band bottom. That isn't among the levels above, since the state at a charge of 0 misses being stable by 0.01 eV where it comes nearest. In that state, with one unpaired electron and 67% of the atoms' spin on one Sn, one O and one P, it has 1 Si at 1.66 Å, 1 Zn at 2.10 Å and 1 Sn at 2.47 Å, where P had 1 Si at 2.26 Å, 2 Zn at 2.36 to 2.39 Å and 1 Sn at 2.51 Å (of which 1 Zn is now 3.26 Å away), and lies 0.6 Å off the site. Stiff modes rule the phonons' mean energy, so the Huang–Rhys factor is a lower bound. In our tests in GaN, this method's emission peaks were 0.15 to 0.9 eV too low."]}, "run_times": {"this_property": ["Our DFT code, r²SCAN single point (8 atoms, 4×4×4 k-mesh): 6 s on 4 vCPUs (Intel Xeon 6975P-C).", "Our DFT code, HSE06 single point with band energies (8 atoms, 5×5×5 k-mesh, bands at 6 k-points): 51 s on 16 vCPUs (AMD EPYC).", "Our DFT code, r²SCAN single point with band energies (8 atoms, 128 k-points, bands at 4 k-points): 5 s on 4 vCPUs (Intel Xeon 6975P-C).", "Our DFT code, r²SCAN DFPT Γ-point phonons, permittivity and Born charges with their ground state (8 atoms, 5×5×5 k-mesh, further k-points of its own for the field's response): 18 s on 16 vCPUs (AMD EPYC).", "pydefect, finite-size charge corrections, 9 runs: 2 s each on 4 vCPUs (AMD EPYC), summing to 18 s.", "Its runs, timed or not, include those on the perfect crystal, and any on an element, but not those behind its hull of competing phases."]}}